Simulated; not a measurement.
{"formula": "GaSbS3", "space_group": "Pnma", "property": "surface energy and band edges", "of": {"face": "(1 1 1)", "termination": "S, with Sb at 0.12 Å, S at 0.26 Å and S at 0.46 Å beneath it as cut"}, "method": {"name": "r²SCAN+rVV10 on a slab, with HSE06 for the band edges that are marked so", "program": "dft", "known_error": "In our tests on ten faces, ionisation energies were on average 0.4 eV off in HSE06 and 0.8 in r²SCAN, and up to 1.1 and 1.7 too low (MgO), and seven faces' affinities 0.3 and 0.4 eV off on average, and up to 0.9 and 1.2; the surface energy is untested."}, "notes": ["The band edges are the crystal's own, and leave out the face's states in the gap.", "Layers, chains or molecules can stay where the learned potential left them, with forces under the limit, so the outer atoms' moves are unsure.", "The cut breaks 6.0 Sb–S (2.74 to 2.75 Å) and 3.0 Ga–S (2.37 Å) bonds per nm², for the two new faces together.", "The slab is bare and stoichiometric. A learned potential (PET-OMat) chose its cut and starting positions, from which r²SCAN+rVV10 relaxed it, with its middle held. A reconstruction may have been missed.", "The values leave out spin–orbit coupling.", "The remaining notes are on the crystal's structure and ground state.", "The gap in r²SCAN+rVV10 is typically 20 to 30% too narrow, by our tests."], "structure": {"cell": {"a": 9.093, "b": 3.841, "c": 13.016}, "sites": [["Ga", "4c", 0.0933, 0.25, 0.0738], ["Sb", "4c", 0.0237, 0.25, 0.6284], ["S", "4c", 0.0529, 0.25, 0.8974], ["S", "4c", 0.148, 0.25, 0.462], ["S", "4c", 0.277, 0.25, 0.1863]], "relaxed_in": "r²SCAN+rVV10", "starting_structure": "a guess, made by putting other elements into another crystal's structure, and relaxing or resizing it with learned potentials", "slab": {"atoms": 120, "thickness_A": 20.5, "surface_cell": {"a": 9.87, "b": 13.57, "gamma": 83.7}}}, "values": {"surface_energy_J_per_m2": 0.38, "ionisation_energy_eV": 6.47, "electron_affinity_eV": 4.82, "ionisation_energy_hse06_eV": 6.74, "electron_affinity_hse06_eV": 4.58, "gap_at_face_eV": 1.36, "filled_surface_states_above_valence_top_eV": 0.29, "tensile_surface_stress_averaged_over_directions_N_per_m": 0.1, "outer_atoms_move_out_from_slab_middle_A": {"S": 0.28}}, "ground_state": {"method": "r²SCAN+rVV10", "program": "dft", "energy_above_hull_meV_per_atom": 33, "magnetic_order": "none"}, "notes_on_the_results": {"notes": ["Relaxing forms new Ga–S bonds of 2.33 Å in place of severed ones.", "Another cut of this face gives 0.37 J/m²."]}, "run_times": {"this_property": ["The learned potential PET-OMat, first guess at the structure, which DFT may not use (20 atoms): 14 s on 4 vCPUs (AMD EPYC).", "The learned potential PET-OMat, screening and relaxations of candidate slabs, 2 runs (at most 128 atoms): 1.7 min (1 face) and 5.2 min (13 faces) on 16 vCPUs.", "r²SCAN+rVV10 relaxation in a fixed cell, 6 runs (cell with vacuum): from 20 s (20 atoms, 10 k-points, 7 steps) to 2.0 min (120 atoms, 4 k-points, 7 steps) on 16 vCPUs, summing to 6.7 min.", "r²SCAN+rVV10 single point, 4 runs (20 atoms): from 12 s (8 k-points, cell with vacuum) to 16 s (18 k-points, cell with vacuum) on 4 vCPUs (AMD EPYC), summing to 56 s.", "r²SCAN+rVV10 single point, 7 runs (cell with vacuum): from 13 s (80 atoms, 2 k-points) to 1.8 min (120 atoms, 6 k-points) on 16 vCPUs, summing to 6.6 min.", "r²SCAN+rVV10 single point with band energies, 3 runs (cell with vacuum): from 27 s (40 atoms, 18 k-points, bands at 21 k-points) to 3.2 min (120 atoms, 6 k-points, bands at 14 k-points) on 16 vCPUs (AMD EPYC), summing to 6.4 min.", "r²SCAN+rVV10 single point with band energies, 2 runs (20 atoms, 24 k-points, bands at 1 k-point): 10 s each on 4 vCPUs (AMD EPYC).", "HSE06 single point with band energies (20 atoms, 24 k-points, bands at 2 k-points): 36 s on 16 vCPUs (AMD EPYC).", "HSE06 single point, 3 runs (cell with vacuum): from 32 s (20 atoms, 8 k-points) to 3.2 min (80 atoms, 2 k-points) on 16 vCPUs, summing to 6.8 min.", "Together these used 9.2 vCPU-hours.", "These runs were for 3 cuts of its faces together."]}}